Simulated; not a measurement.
{"formula": "Ba3Al2As4", "space_group": "Pnma", "property": "large polarons", "method": {"name": "r²SCAN+rVV10, by Fröhlich's model and Feynman's solution of it, from the band masses, the Born charges and the vibrations at Γ, with the response to a field in r²SCAN", "program": "dft", "known_error": "In our tests on six simple semiconductors and halides, the electrons' coupling lay within 20% of the value that follows from measurements in five (listed by Devreese, arXiv:cond-mat/0004497) and was half of it in CuCl (whose measured phonon we took from memory), and holes, edges of d or f bands and compounds of Pb, Bi or Po weren't tested."}, "notes": ["Spin–orbit coupling is left out. Where an edge is made of the levels of As, other than s levels, it can change that carrier's mass severalfold, and the other values change with the mass.", "Masses are in electron masses, at the polar phonons' energy from each band edge, and α is the Fröhlich coupling. The model leaves out short-range forces, which can trap a carrier whatever its α.", "The remaining notes are on the crystal's structure and ground state.", "The gap in r²SCAN+rVV10 is typically 20 to 30% too narrow, by our tests."], "caution": "Some of these results are doubtful; see the notes after them.", "structure": {"cell": {"a": 7.441, "b": 11.796, "c": 11.88}, "sites": [["Ba", "4c", 0.0934, 0.25, 0.2384], ["Ba", "8d", 0.0807, 0.076, 0.8622], ["Al", "8d", 0.0593, 0.1256, 0.5374], ["As", "4c", 0.3148, 0.25, 0.4721], ["As", "4c", 0.4075, 0.25, 0.8258], ["As", "8d", 0.158, 0.559, 0.6136]], "relaxed_in": "r²SCAN+rVV10", "starting_structure": "a calculated one from the Materials Project"}, "values": {"electron_frohlich_coupling": 1.59, "electron_polaron_binding_meV": 34, "electron_polaron_mass_m_e": 1.3, "hole_frohlich_coupling": null, "hole_polaron_binding_meV": null, "hole_polaron_mass_m_e": null, "mean_longitudinal_polar_phonon_meV": 21}, "ground_state": {"method": "r²SCAN+rVV10", "program": "dft", "energy_above_hull_meV_per_atom": 0, "magnetic_order": "none"}, "notes_on_the_results": {"notes": ["ε∞ is 8.52 and ε₀ is 17.8, and 1/ε∞ − 1/ε₀, as a mean over directions, is 0.0610. The longitudinal polar modes that screen most lie between 12 and 42 meV. One mean stands for them only roughly.", "Electrons, at Γ: the conductivity mass is 0.95, and α uses ⟨√m⟩² = 0.97. Summed over the polar modes, α is 1.59, and with a mean phonon of 21 meV the length √(ħ/2mω) is 13.7 Å. The polaron is bound by 33.6 meV, and its mass is 1.3. With the band's anisotropy, the coupling adds to the polaron's mass, to first order, as α = 1.79 would in a round band. By direction and band, the masses run from about 0.54 to 2.1 or more, so one mass stands for them only roughly.", "Holes, at Γ: the conductivity mass is 0.73, and α uses ⟨√m⟩² = 0.65. Summed over the polar modes, α is 1.31, and with a mean phonon of 21 meV the length √(ħ/2mω) is 16.9 Å. The polaron is bound by 27.4 meV, and its mass is 0.98. With the band's anisotropy, the coupling adds to the polaron's mass, to first order, as α = 1.59 would in a round band. By direction and band, the masses run from about 0.23 to 1.6 or more, so one mass stands for them only roughly. None of these numbers for the holes counts as a value, since in r²SCAN+rVV10 another valley, or a flat stretch of the band, lies within 0.05 eV of their edge, and the model leaves that out.", "Each band within 0.12 eV of an edge is calculated out to 0.4 Å⁻¹ from it, and interpolated smoothly between the calculated directions. The conductivity mass is from the carriers' mean squared speed in those bands, by Boltzmann's weights. Their kT is set to two fifths of the phonons' energy, so that a parabolic band's current would be carried at that energy.", "For the coupling and the range of masses, a band is taken as a parabola in each direction, which understates α and the polaron's mass where it flattens further out. Where it doesn't reach the phonons' energy, the parabola is fitted where it comes nearest to that, and is rough. In the coupling, a split-off band counts by its Boltzmann factor at 300 K, or is left out if it's over 0.04 eV away and flat in some direction. A polaron's mass is the conductivity mass times the factor that Feynman's whole solution gives for the ellipsoid that best fits its band.", "With so narrow a calculated gap, ε∞ and a light band's mass can be far off, and the polarons' values with them.", "The remaining notes are on the crystal's structure and ground state.", "An estimate puts this formula's other structure higher. It rests on a stored DFT result in the DFT code's r²SCAN, shifted by a fit to the scale of the DFT code's r²SCAN+rVV10. Only the shift depends on a structure that a learned potential relaxed."]}, "run_times": {"this_property": ["r²SCAN+rVV10 finite-difference Γ-point phonons with their ground state (36 atoms, 24 k-points): 11 min on 16 vCPUs (AMD EPYC).", "r²SCAN DFPT permittivity and Born charges with their ground state (36 atoms, 24 k-points, further k-points of its own for the field's response): 2.1 min on 16 vCPUs (AMD EPYC).", "r²SCAN+rVV10 single point with band energies (36 atoms, 12 k-points, bands at 56 k-points): 41 s on 16 vCPUs (AMD EPYC).", "Together these used 3.8 vCPU-hours."]}}